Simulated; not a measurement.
{"formula": "Ti6RuRh5", "space_group": "Immm", "property": "orbital make-up of the electronic states", "method": {"name": "r²SCAN, with Löwdin's projections of the states", "program": "our DFT code", "known_error": "In our tests on 61 crystals, our DFT code and VASP agreed within 0.05 eV on a centre and 1 point on a share nine times in ten, but another choice of orbitals often changes a share by 10 to 60% of itself, and typically moves a centre by 0.1 eV, or by 0.3 for an early metal's d and 0.7 for a metal's p."}, "notes": ["Our DFT code projects the states on free atoms' orbitals, made orthogonal by Löwdin's method, and our own script averages over energy, so counts and shares are approximate.", "A shell's centre is the mean energy of the middle 80% of its filled states, over all its element's atoms, and its marks are the means around their 10% and 90% points. Its count includes its share of the bonds, so a formally empty shell has one too.", "Energies are from the Fermi level, and states are counted down to −12 eV, or −17 for Ti 3d. A shell may have gaps between its marks, so its centre is a mean and needn't be a level. Weight in a distant band can pull a mark far out, and the centre too.", "Densities of states are of both spins, and are converged to about 5%, except beside narrow peaks and in dips. Those at the Fermi level are averaged over about 0.1 eV, so beside a steep edge they take in its tail.", "The rest of the states lies in shells that aren't named, such as most elements' outer s, or in no orbital, as between the atoms. Most metals' empty p shells aren't projected on, so their neighbours' counts and shares take in part of that weight."], "values": {"filled_shells": {"Ti 3d": {"electrons_per_atom": 2.8, "centre_eV": -2.82, "lower_mark_eV": -4.9, "upper_mark_eV": -0.3}, "Ru 4d": {"electrons_per_atom": 7.4, "centre_eV": -3.22, "lower_mark_eV": -4.9, "upper_mark_eV": -1.9}, "Rh 4d": {"electrons_per_atom": 8.3, "centre_eV": -3.61, "lower_mark_eV": -5.0, "upper_mark_eV": -1.9}}, "states_at_the_fermi_level_per_eV_per_atom": 0.84, "mean_states_per_eV_per_atom_in_ranges_from_the_fermi_level": {"−1.5 to 0 eV": 0.47, "−0.3 to 0 eV": 0.86, "0 to 0.3 eV": 1.2, "0 to 1.5 eV": 1.71}, "shares_at_the_fermi_level_percent": {"Ti 3d": 60, "Rh 4d": 27, "Ru 4d": 3, "the rest": 10}, "states_at_the_fermi_level_per_eV_per_atom_of_its_element": {"Ti 3d": 1.01, "Ru 4d": 0.3, "Rh 4d": 0.54}}, "structure": {"cell": {"a": 4.392, "b": 6.011, "c": 13.377}, "sites": [["Ti", "4g", 0, 0.2529, 0], ["Ti", "8l", 0, 0.2463, 0.3369], ["Ru", "2b", 0, 0.5, 0.5], ["Rh", "2c", 0.5, 0.5, 0], ["Rh", "4i", 0, 0, 0.1631], ["Rh", "4j", 0.5, 0, 0.32]], "relaxed_in": "r²SCAN", "starting_structure": "a calculated one from the Alexandria database"}, "ground_state": {"method": "r²SCAN", "program": "our DFT code", "energy_above_hull_meV_per_atom": 36, "magnetic_order": "none"}, "notes_on_the_results": {"notes": ["Within 1.5 eV of the Fermi level the density of states, per eV and atom and averaged over about 0.1 eV, is highest (2.08) at +1.00 eV. Within 1.5 eV of the Fermi level it is lowest (0.24) at −0.90 eV."]}, "run_times": {"this_property": ["Our DFT code, r²SCAN single point with density of states (12 atoms, 9×9×9 k-mesh, 16×16×16 k-mesh for the density of states): 1.9 min on 16 vCPUs (Intel Xeon)."]}}